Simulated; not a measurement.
{"formula": "CuH", "space_group": "P6_3mc", "property": "the thermal expansion, the Grüneisen parameter, and the volume and bulk modulus when warm", "method": {"name": "quasi-harmonic phonons, starting from the crystal as relaxed in r²SCAN", "program": "The DFT code; the learned potential PET-OMAD; the learned potential PET-MAD; the learned potential PET-OMat", "settings": {"functional": "r2SCAN", "axes": false}, "run_in": "r²SCAN", "by_quantity": ["bulk modulus: r²SCAN, Reuss's bound at 300 K", "Grüneisen parameter: r²SCAN, quasi-harmonic to first order, at 300 K", "heat capacity: r²SCAN, quasi-harmonic to first order, at constant pressure, with the electrons' part, if any, at 300 K", "linear thermal expansion: r²SCAN, quasi-harmonic to first order, at 300 K; a mean over directions", "mean linear thermal expansion: r²SCAN, quasi-harmonic to first order; a mean over directions"], "in_general": "Phonons at a few wavevectors are calculated with the crystal pulled and pushed, after relaxing it in the chosen functional. Grüneisen's relation gives the expansion, at the volume of 0 K. Further anharmonicity and magnetic disorder are left out. For 50 simple crystals at 300 K, PBEsol and r²SCAN were typically 5–10% off measurement, and one time in ten a quarter off (Adachi, 2009; Corruccini and Gniewek, 1961; others). The DFT code gives the forces and stresses. Our own scripts take the compliance and the phonons by finite differences, and sum over the modes. Learned potentials, on structures that they relaxed, usually guide the choice of wavevectors and swelling.", "caveats": ["Learned potentials only chose its wavevectors and screened its stability.", "Here the full approximation takes each frequency as a straight line in the strain. In our test on seven cubic crystals, a fifth to a third of its rise over the first-order value came from that simplification.", "This first-order formula was chosen here over the full quasi-harmonic one because it matched measured expansions better, and this crystal may have been among those compared."]}, "caution": "Some of these results are doubtful; see the notes after them.", "values": {"mean_linear_thermal_expansion_at_300_K_by_r²SCAN_in_10⁻⁶/K": 14.6, "mean_linear_thermal_expansion_from_300_to_1000_K_by_r²SCAN_in_10⁻⁶/K": 19.5, "mean_Grüneisen_parameter_at_300_K_by_r²SCAN": 1.61, "thermal_pressure_coefficient_at_300_K_by_r²SCAN_in_MPa/K": 4.69, "Reuss_bulk_modulus_at_300_K_by_r²SCAN_in_GPa": "103.1 (and 118.1 at 0 K without vibrations)", "heat_capacity_at_constant_pressure_at_300_K_by_r²SCAN_in_J/(K·mol_of_atoms)": 14.5, "volume_at_300_K_with_vibrations_by_r²SCAN_in_Å³_per_atom": "8.17 (and 7.87 without them)", "mean_linear_thermal_expansion_at_300_K_in_the_full_quasi-harmonic_approximation_by_r²SCAN_in_10⁻⁶/K": 15.8, "share_of_the_positive_part_of_the_expansion_at_300_K_that_modes_with_a_negative_Grüneisen_parameter_cancel_by_r²SCAN_in_%": 0}, "structure": {"cell": {"a": 2.83, "c": 4.539}, "sites": [["Cu", "2b", "1/3", "2/3", 0], ["H", "2b", "1/3", "2/3", 0.3802]], "relaxed_in": "r²SCAN", "starting_structure": "a measured one from the Crystallography Open Database"}, "notes_on_the_results": {"notes": ["Thermal expansion, quasi-harmonic to first order, in the DFT code with r²SCAN. The phonons are frozen waves at 4 special wavevectors, in supercells of up to 16 atoms, with the crystal pulled and pushed by up to 0.8%. As a check, another set that samples the zone more coarsely (4 special wavevectors, in supercells of up to 16 atoms) gives a mean coefficient of 14.5 × 10⁻⁶/K and a mean Grüneisen parameter of 1.60. Both sets were chosen by the learned potential PET-MAD, which gives 17.8 × 10⁻⁶/K for the mean coefficient, on a structure that the potential relaxed and DFT didn't.", "At 300 K the mean linear coefficient is 14.6 × 10⁻⁶/K. The mean coefficient is 10.9 at 100 K, 12.8 at 200 K, 16.6 at 400 K, 18.3 at 500 K, 20.6 at 700 K and 22.2 at 1000 K, and averages 19.5 from 300 to 1000 K. By 1300 K its mean length has changed by over 1.7%, beyond which this first-order theory isn't trusted. At face value, and if the crystal stays solid, it gives 22.9 at 1300 K. The modes and the stiffness are kept as at 0 K, so a real crystal's coefficient usually rises further when hot.", "At 300 K the coefficient is the mean Grüneisen parameter, 1.61, times the heat capacity, 2.92 J/(K cm³), over three times the bulk modulus, 107.0 GPa by Reuss's bound, all at the volume that zero-point motion gives at 0 K. The first two multiply to the thermal pressure coefficient, by which the pressure rises at fixed volume: 4.69 MPa/K. The full quasi-harmonic approximation, which lets the crystal soften as it swells, gives 15.8 × 10⁻⁶/K, and in insulators tends to overshoot. Here the full approximation takes each frequency as a straight line in the strain. In our test on seven cubic crystals, a fifth to a third of its rise over the first-order value came from that simplification.", "The lower half of the modes, at 94 cm⁻¹ on average and with 99% of their kinetic energy on Cu, have a Grüneisen parameter of 1.64, and add 12.8 × 10⁻⁶/K to the mean coefficient. For the upper half (1068 cm⁻¹, 99% on H) those are 1.40 and 1.8. In the coarser set of wavevectors the parameters differ from these by up to 0.01, and the frequencies by up to 1%. No mode at these wavevectors has a negative Grüneisen parameter.", "Zero-point motion changes the static crystal's volume by +2.73%, and warming to 300 K by a further +0.96%, which makes 8.17 Å³ per atom. That takes the bulk modulus from the static crystal's 118.1 GPa to 103.1. The heat capacity at 300 K is 14.2 J/(K·mol of atoms) at constant volume, and 14.5 at constant pressure.", "The calculated modes' frequencies follow, in cm⁻¹ at the volume of 0 K, with each one's Grüneisen parameter under an even pressure in brackets. At q = (0, 0, 1/4), which stands for 6.2% of the zone: 2 × 40 (0.75), 75 (2.00), 2 × 84 (1.23), 136 (2.29), 2 × 957 (1.73), 976 (1.41), 2 × 1049 (1.44), 1115 (1.20). At q = (1/4, 0, 1/4), which stands for 37.5% of the zone: 46 (2.36), 64 (1.18), 64 (1.05), 80 (1.23), 128 (2.05), 157 (2.04), 975 (1.52), 1000 (1.59), 1064 (1.37), 1072 (1.39), 1077 (1.36), 1123 (1.25). At q = (1/2, 0, 1/4), which stands for 18.8% of the zone: 61 (1.83), 77 (1.18), 78 (1.66), 83 (1.04), 147 (2.23), 163 (2.12), 1009 (1.42), 1050 (1.46), 1061 (1.31), 1101 (1.32), 1146 (1.28), 1158 (1.23). At q = (1/4, 1/4, 1/4), which stands for 37.5% of the zone: 58 (1.66), 58 (1.95), 68 (1.38), 81 (1.07), 155 (1.99), 164 (1.96), 1002 (1.45), 1037 (1.41), 1079 (1.36), 1105 (1.34), 1130 (1.26), 1144 (1.27). Here q is in the reciprocal axes of the conventional cell.", "In DFT the crystal is stable at the wavevectors that were calculated, near the volume that zero-point motion gives it. It is stable throughout the zone in the learned potential PET-MAD, on a structure that the potential relaxed and DFT didn't. But in the learned potentials PET-OMAD and PET-OMat, which relax the structure in place of DFT, the crystal has imaginary modes of 67i and 12i cm⁻¹ at rest or under a slight strain. None of the distortions that DFT tried, frozen in with nothing relaxed, lowers its energy noticeably. If it has a very soft mode after all, DFT's wavevectors miss what that adds. Left out are defects, melting and other changes of phase, and any anharmonicity beyond the modes' shift with strain."], "on_the_method": {"caveats": ["In DFT the crystal is stable at the wavevectors that were calculated, near the volume that zero-point motion gives it. It is stable throughout the zone in the learned potential PET-MAD, on a structure that the potential relaxed and DFT didn't. But in the learned potentials PET-OMAD and PET-OMat, which relax the structure in place of DFT, the crystal has imaginary modes of 67i and 12i cm⁻¹ at rest or under a slight strain."]}}, "run_times": {"this_calculation": ["The learned potential PET-OMAD, relaxation, and quasi-harmonic phonons in supercells (4-atom unit cell): 39 s on 4 vCPUs (AMD EPYC).", "The learned potential PET-MAD, relaxation, and quasi-harmonic phonons in supercells (4-atom unit cell): 50 s on 4 vCPUs (AMD EPYC).", "The learned potential PET-OMat, relaxation, and quasi-harmonic phonons in supercells (4-atom unit cell): 37 s on 4 vCPUs (AMD EPYC).", "The learned potential PET-MAD, search for soft phonons and shears in small supercells, with nothing relaxed (4-atom unit cell, 17 irreducible q-points): 30 s on 4 vCPUs (AMD EPYC).", "The learned potential PET-OMat, search for soft phonons and shears in small supercells, with nothing relaxed (4-atom unit cell, 17 irreducible q-points): 27 s on 4 vCPUs (AMD EPYC).", "r²SCAN single point, 17 runs: from 4 s (4 atoms, 2,025 k-points) to 13 s (16 atoms, 300 k-points) on 4 vCPUs (AMD EPYC), summing to 1.8 min.", "r²SCAN single point, 69 runs (16 atoms): from 8 s (338 k-points) to 38 s (448 k-points) on 16 vCPUs, summing to 21 min.", "Together these used 5.9 vCPU-hours."]}}